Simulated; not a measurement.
{"formula": "HfZr3N4", "space_group": "R-3m", "property": "Bader charges", "method": {"name": "r²SCAN, with Bader's analysis of the density", "program": "our DFT code", "known_error": "In our tests on over 100 crystals, our DFT code's and VASP's mean charges of an element differed by 0.01 e in the median, and by about 0.3 e at most, in perchlorates, where our DFT code's match a calculation with all the electrons."}, "notes": ["A Bader charge is not an oxidation state: in a salt it's usually smaller, and in an alloy it also counts how the atoms share the space.", "Our own script averages the atoms' charges, and gives any maximum of the density on a bond between two like atoms of a non-metal or metalloid to those atoms.", "Electrons between the atoms, as in an electride, count as an atom's unless the density has a maximum there.", "The values leave out spin–orbit coupling."], "structure": {"cell": {"a": 3.231, "c": 31.705}, "sites": [["Hf", "3a", 0, 0, 0], ["Zr", "3b", 0, 0, 0.5], ["Zr", "6c", 0, 0, 0.2501], ["N", "6c", 0, 0, 0.1249], ["N", "6c", 0, 0, 0.3733]], "relaxed_in": "r²SCAN", "starting_structure": "a calculated one from the Alexandria database"}, "values": {"mean_charges_e": {"Hf": 2.11, "Zr": 1.95, "N": -1.99}, "mean_basin_volumes_Å3": {"Hf": 11.0, "Zr": 11.5, "N": 12.5}}, "ground_state": {"method": "r²SCAN", "program": "our DFT code", "energy_above_hull_meV_per_atom": 33, "magnetic_order": "none"}, "run_times": {"this_property": ["Our DFT code, r²SCAN single point with Bader charges (8 atoms, 1,024 k-points): 11 s on 4 vCPUs (AMD EPYC)."]}}